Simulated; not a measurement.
{"formula": "La6TeBr8", "space_group": "R-3", "property": "relaxed structure and formation energy", "method": {"name": "r²SCAN+rVV10", "program": "dft", "known_error": "On layered crystals in our tests, it missed measured formation enthalpies by 0.08 eV per atom and volumes by 1.9% on average. Its competing phases and elements may have used any of our builds. Put on one zero, their energies agreed within 0.13 meV per atom in nine of ten, but about one magnetic run in fifty ended in another state."}, "notes": ["The values with spin–orbit coupling rest on a further run, with no atom moved. All the others leave it out.", "The hull is built from a list of measured and predicted phases of these elements, in the same method. Most of those were relaxed by a learned potential and then loosely by DFT, which in a few left the potential's cell as it was.", "The states at the Fermi level are averaged over about 0.1 eV.", "A label such as Br1 counts that element's sites, in the structure's order.", "Our list of phases has no other structure of this formula, so none was compared."], "values": {"formation_energy_eV_per_atom": -1.851, "energy_above_hull_meV_per_atom": 69, "cohesive_energy_eV_per_atom": 4.5, "band_gap_eV": 0.0, "states_at_fermi_level_per_eV_per_atom": 0.5, "unenhanced_sommerfeld_coefficient_mJ_per_K2_per_mol_of_atoms": 1.17, "density_g_per_cm3": 5.47, "volume_Å3_per_atom": 32.36, "magnetic_order": "none", "formation_energy_with_spin_orbit_eV_per_atom": -1.848, "band_gap_with_spin_orbit_eV": 0.0, "states_at_fermi_level_with_spin_orbit_per_eV_per_atom": 0.49, "dimensions_of_bonding": 2, "is_polar": false, "nearest_neighbours_Å": {"La–Br": 2.99, "La–Te": 3.12}, "neighbours": {"La": "5 Br (2 at 2.99, 1 at 3.06 and 2 at 3.09 Å) and 1 Te at 3.12 Å [LaBr₅Te octahedron, angles 85 to 93°]", "Te": "6 La at 3.12 Å", "Br1": "6 La at 2.99 Å", "Br2": "3 La (1 at 3.06 and 2 at 3.09 Å)"}, "lowest_mixture_of_other_formulas": [{"formula": "La2Br5", "space_group": "P2_1/m", "share_of_atoms": 0.467, "formation_energy_eV_per_atom": -2.213, "structure_is_from": "the Materials Project"}, {"formula": "LaBr", "space_group": "P6_3/mmc", "share_of_atoms": 0.4, "formation_energy_eV_per_atom": -1.605, "structure_is_by_analogy": true}, {"formula": "LaTe", "space_group": "Fm-3m", "share_of_atoms": 0.133, "formation_energy_eV_per_atom": -1.842, "structure_is_from": "the Materials Project"}], "energy_above_that_mixture_meV_per_atom": 69}, "structure": {"cell": {"a": 7.464, "c": 30.187}, "sites": [["La", "18f", -0.0031, 0.3452, 0.0575], ["Te", "3a", 0, 0, 0], ["Br", "6c", 0, 0, 0.3342], ["Br", "18f", 0.0027, 0.6781, 0.1175]], "relaxed_in": "r²SCAN+rVV10", "before_relaxation": {"source": "a calculated one from the Alexandria database", "space_group": "R-3", "cell": {"a": 7.506, "c": 32.196}, "sites": [["La", "18f", 0, 0.3447, 0.0539], ["Te", "3a", 0, 0, 0], ["Br", "6c", 0, 0, 0.3333], ["Br", "18f", 0.0001, 0.6754, 0.1104]]}}, "notes_on_the_results": {"notes": ["DFT reaches this structure both by itself and after a learned potential has taken the relaxation's first steps. No distortion of lower symmetry was looked for, except any that an order of spins or orbitals brings, so the crystal may be unstable against one.", "Through its 1 Te and 5 Br, La shares edges with 9 La, and corners with 3 La (La–Br/Te–La 176 to 180°).", "The strongest bonds, judged by their lengths, form layers, and the shortest contact between those is Br–Br at 3.85 Å.", "The formation energy is relative to double hcp La, trigonal Te and solid Br₂.", "The relaxed crystal is itself among the listed phases, one from Alexandria.", "No lower state came from starting with parallel or opposed spins."]}, "run_times": {"relaxation_and_ground_state": ["The learned potential PET-MAD, first guess at the structure, which DFT may not use (15 atoms): 10 s on 4 vCPUs (AMD EPYC).", "r²SCAN+rVV10 single point, 5 runs (15 atoms): from 13 s (49 k-points, light settings) to 33 s (25 k-points, spin-polarised) on 4 vCPUs (Intel Xeon), summing to 1.7 min.", "r²SCAN+rVV10 single point, 8 runs (spin-polarised, light settings): from 10 s to 40 s (both of those: 15 atoms, 49 k-points) on 16 vCPUs, summing to 2.2 min.", "r²SCAN+rVV10 relaxation, 4 runs (15 atoms): from 11 s (32 k-points, 5 steps) to 32 s (81 k-points, 8 steps) on 16 vCPUs (Intel Xeon), summing to 73 s.", "r²SCAN+rVV10 single point with band energies (15 atoms, 108 k-points, bands at 98 k-points): 43 s on 16 vCPUs (Intel Xeon).", "r²SCAN+rVV10 single point with density of states (15 atoms, 49 k-points, 392-point k-mesh for the density of states): 17 s on 16 vCPUs (Intel Xeon).", "r²SCAN+rVV10+SOC single point with density of states (15 atoms, 49 k-points, 392-point k-mesh for the density of states): 35 s on 16 vCPUs (AMD EPYC).", "Together these used 87 vCPU-minutes."]}}